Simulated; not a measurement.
{"formula": "CsTl5O8", "space_group": "C2/m", "property": "effective masses", "method": {"name": "r²SCAN without spin–orbit coupling or phonons, as the bare bands' conductivity masses, averaged over each edge's carriers at 300 K", "program": "The DFT code and BoltzTraP2 26.3.1"}, "notes": ["A carrier's mass is the harmonic mean over directions.", "The distance to the next band is the least at one k-point, among the states within 0.1 eV of the edge.", "Coordinates of k are in the reciprocal axes of the conventional cell."], "caution": "Some of these results are doubtful; see the notes after them.", "values": {"electron_mass_mₑ": 0.28, "electron_masses_by_direction_mₑ": {"at 15° from [10−1]": 0.24, "at 24° from [101]": 0.29, "along b": 0.34}, "electron_density_of_states_mass_mₑ": 0.28, "effective_density_of_conduction_states_at_300_K_per_cm3": 3.8e+18, "conduction_bottom_at": "Γ", "distance_to_the_next_conduction_band_eV": 2.65, "hole_mass_mₑ": 4.2, "hole_masses_by_direction_mₑ": {"at 7° from the normal to the bc plane": 2.7, "along b": 4.7, "at 7° from c": 7.5}, "hole_density_of_states_mass_mₑ": 9.7, "effective_density_of_valence_states_at_300_K_per_cm3": 7.6e+20, "valence_top_at": "zone-boundary point k = (0.5, 0.5, 0)", "distance_to_the_next_valence_band_eV": 0.0}, "structure": {"cell": {"a": 16.819, "b": 3.497, "c": 8.157, "beta": 104.67}, "sites": [["Cs", "2a", 0, 0, 0], ["Tl", "2d", 0, 0.5, 0.5], ["Tl", "4i", 0.1559, 0, 0.4182], ["Tl", "4i", 0.2004, 0, 0.8329], ["O", "4i", 0.0844, 0, 0.6195], ["O", "4i", 0.2704, 0, 0.3549], ["O", "4i", 0.3263, 0, 0.0174], ["O", "4i", 0.4229, 0, 0.6875]], "relaxed_in": "r²SCAN", "starting_structure": "a calculated one, made by putting other elements into a structure from the Materials Project or the Crystallography Open Database and relaxing it with the learned potential PET-OMat"}, "ground_state": {"method": "r²SCAN", "program": "dft", "energy_above_hull_meV_per_atom": 35, "magnetic_order": "none"}, "notes_on_the_results": {"notes": ["The gap of these bands, 0.58 eV, is well under HSE06's with spin–orbit coupling, 1.24, so a light band's mass is probably too light.", "The remaining notes are on the crystal's structure and ground state.", "At its size, the gap in r²SCAN is typically 20 to 40% too narrow, by our tests, and can be under half the real one."], "on_the_method": {"known_error": "We have no test on bands as narrow as its holes', whose masses depend strongly on the functional, and whose real carriers often hop as small polarons."}}, "run_times": {"this_property": ["r²SCAN single point with band energies, 5 runs (14 atoms, 108 k-points): from 7 s (bands at 64 k-points) to 34 s (bands at 320 k-points) on 16 vCPUs, summing to 1.7 min.", "r²SCAN single point with band energies (14 atoms, 108 k-points, bands at 5 k-points): 24 s on 4 vCPUs (Intel Xeon).", "BoltzTraP2, band interpolation and Boltzmann transport (14 atoms, 7 bands, 591 irreducible k-points): 41 s on 4 vCPUs (AMD EPYC).", "Together these used 31 vCPU-minutes."]}}